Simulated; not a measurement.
{"title": "SiH₂(g) → SiH₂*, at the two atoms of one dimer (bare Si and bare Si) on otherwise H-covered 3C-SiC(001)-2×1", "sort": "addition to dangling bonds", "process": "epitaxy on 3C-SiC from the vapour, or its doping, pretreatment or contamination", "equation": "SiH₂(g) → SiH₂*", "surface": "H-covered 3C-SiC(001)-2×1: rows of dimers, eight to a cell, on the face that ends in Si. Each dangling bond bears H, except at the reacting site. The site is the two atoms of one dimer (Si and Si), which are bare. What it costs to uncover a site isn't counted. In the equation, * marks a group on the surface.", "molecules": ["silylene"], "series": [{"series": "addition to dangling bonds, as the crystal changes (reaction: SiH₂(g) → SiH₂*; face: (001)-2×1; cover of the other sites: H; site: the two atoms of one dimer)", "what_changes": "the crystal", "here": "3C-SiC, at the two atoms of one dimer (bare Si and bare Si)"}, {"series": "addition to dangling bonds, as the reaction changes (crystal: 3C-SiC; face: (001)-2×1; cover of the other sites: H; at the two atoms of one dimer (bare Si and bare Si))", "what_changes": "the reaction", "here": "SiH₂(g) → SiH₂*"}], "method": {"slab": "The slab has 7 atomic layers, and was built at the bulk's r²SCAN+rVV10 lattice constants. Its lowest two layers are held, as is the underside's ending of H on dimers. The top's reconstruction and cover were chosen, and weren't tested against others. For this record DFT relaxed all but the 48 held atoms of the slab's 142 (Si₆₄C₄₈H₃₀), in a periodic cell of 12.31 by 12.31 Å at 90° (1.52 nm²) that is 25 Å high.", "dft": "Plane-wave PAW DFT in our DFT code, with a cutoff of 510 eV (around which the plane waves fade out), a 2×2 mesh of k-points shifted from Γ by 0.5 and 0.5 of a step, Gaussian smearing of 0.02 eV and a dipole correction. Each gas is one molecule in a box, at the same cutoff. Structures were converged on r²SCAN+rVV10's own forces, to 0.03 eV/Å unless a doubt says otherwise, by our optimiser, in which a learned potential only chooses the next point. Each energy is then a single point with a search for lower electronic states, magnetic ones included. The values in HSE06-D3(BJ), rev-vdW-DF2 and RPBE are such single points on r²SCAN+rVV10's structures, and not those methods' own minima or saddles. RPBE has no dispersion term, so can put a state that dispersion binds, as it does a large adsorbed molecule, far too high.", "search": "Paths were searched with the potential PET-MAD (PET-MAD-S 1.6, learned from r²SCAN without spin), with D3(BJ) added. From 1 choice of reacting atoms it relaxed 80 poses with the bonds half made, tried to climb from 1 of them to saddles, and drove the bonds from 10 other starts, and found 10 paths, repeats included. One of the lowest paths was then tried in DFT. A lower path, or another reaction altogether, may exist. Any barrier between the gas and the path's start wasn't searched for in DFT.", "zero_point_terms": "They are harmonic, from the vibrations of 11 atoms at and around the reacting bonds, with all the others held. Each is for r²SCAN+rVV10's own states, and needn't suit a method whose value is between others."}, "known_errors": ["This sort of step missed our check against measurements. Against the measured activation energy of acetylene's sticking on Si(001), with zero-point terms added and the lowest of our mechanisms, r²SCAN+rVV10 was 0.50 eV too low (311% of its size). On the same structures the error was 0.48 eV (302%) in HSE06-D3(BJ), 0.41 eV (255%) in rev-vdW-DF2, 0.01 eV (6%) in RPBE. An apparent activation energy of sticking is only a rough measure of the saddle's energy from the gas.", "In 94 random steps of this kind, a second search with two to four times the tries found a path more than 0.1 eV lower, or one with no barrier, in 6, where barriers averaged 1.0 eV. Six slower ones hadn't ended, and neither search can find a mechanism that wasn't among its routes.", "On our structures, mostly of non-metals, VASP's single points repeated 133 of r²SCAN+rVV10's barriers to 0.008 eV on average (1% of their mean size), and 159 reaction energies to 0.012 eV (1%). A finer k-mesh moved such values by under 0.01 eV on average (under 1%), and by 0.17 eV at most.", "Energies are electronic ones, extrapolated to no smearing, with no zero-point, thermal or entropy terms and no spin–orbit coupling. They hold for this slab and coverage, and the slab's size wasn't varied for this case."], "doubts": ["Some of these results are doubtful; see the notes after them."], "reacting_bonds": {"site_and_mechanism": "the Si atom bridges the two sites", "bonds_to_form": ["Si143–Si11", "Si143–Si12"]}, "outcome": "No barrier was found along this path. DFT followed it downhill to the reacted state. It starts 0.48 eV below the reactants apart, with the gas's nearest atom 3.6 Å from one of the surface's.", "values": [{"quantity": "barrier from the path's start to its end", "definition": "No saddle was found, in r²SCAN+rVV10. The other methods didn't test that.", "eV": {"r²SCAN+rVV10": 0.0}}, {"quantity": "reaction energy, with further reactions", "definition": "The energy of the path's end less that of the reactants apart. It's negative where the step releases energy. The product is the minimum in which this path ends, and may not be the lowest. It isn't that of the equation as written, since other bonds have changed too (in the path's end, Si11–H144 formed, and Si143–H144 parted).", "eV": {"r²SCAN+rVV10": -4.14, "HSE06-D3(BJ)": -4.34, "rev-vdW-DF2": -3.77, "RPBE": -3.26}, "agreement": "The slab's 3 methods with dispersion agree on the sign, and span 0.57 eV, or 14% of r²SCAN+rVV10's value. RPBE, without dispersion, has the same sign as r²SCAN+rVV10.", "zero_point_term_to_add_eV": {"r²SCAN+rVV10": 0.17}}, {"quantity": "reaction energy to the lowest product found", "definition": "The same equation's energy, to the lowest product of a separate search over sites and conformers, which a learned potential proposed and DFT relaxed. No path to that product was calculated. This case's series take this value. Its route or site, before it relaxed: the Si atom bridges the two sites. In it Si11 is bonded to C27, C23, Si143 and Si12; Si12 is bonded to C28, C24, Si143 and Si11; Si143 is bonded to H144, H145, Si12 and Si11.", "eV": {"r²SCAN+rVV10": -4.01, "HSE06-D3(BJ)": -4.12, "rev-vdW-DF2": -3.57, "RPBE": -3.13}, "agreement": "The slab's 3 methods with dispersion agree on the sign, and span 0.55 eV, or 14% of r²SCAN+rVV10's value. RPBE, without dispersion, has the same sign as r²SCAN+rVV10."}], "notes": ["HSE06-D3(BJ)'s values are less sure, since the program warned of the surface before the step (dispersion reference change)."], "states": {"about": "All of these are r²SCAN+rVV10's, unless a key names another method. An atom's number is its place in the cell, and a bonded neighbour is any atom within about 1.3 times the sum of the covalent radii, which at a saddle can be a mere contact. Energies count from the surface before the step, with any arriving gas far away. Stiff vibrations are the harmonic ones above 1300 cm⁻¹, of the atoms around the reacting bonds alone. Bader's charges are left out where their basins were doubtful, and on a slab with covalent bonds between like atoms, where their signs can mislead. Löwdin's are on another scale, and are too positive by the electrons that their orbitals miss, as their mean shows. A slab's gap and edges are those of the whole thin slab at its k-points, surface states and underside included, so they aren't the material's own. Those points omit Γ, so they can overstate even the slab's gap, and serve only to compare states. Where a molecule has no bound empty level, its LUMO is a state of its box. The dipole is the whole cell's, and is positive where its positive end is on top.", "in_order": [{"state": "the surface before the step", "is": "a minimum", "bonded_neighbours_Å": {"Si11": "C23 1.99, C27 1.99, Si12 2.37", "Si12": "C24 1.83, C28 1.83, Si11 2.37"}, "loewdin_charges_e": {"Si11": 0.19, "Si12": 0.81, "mean of all atoms": 0.04}, "gap_eV": {"r²SCAN+rVV10": 1.06, "HSE06-D3(BJ)": 1.6}, "band_edges_from_the_vacuum_eV": {"r²SCAN+rVV10": {"highest_filled": -4.86, "lowest_empty": -3.8}, "HSE06-D3(BJ)": {"highest_filled": -5.11, "lowest_empty": -3.51}}, "dipole_e_Å": 0.04}, {"state": "the arriving gas", "is": "a molecule of SiH₂", "stiff_vibrations_per_cm": [2040, 2044], "bonded_neighbours_Å": {"Si143": "H145 1.52, H144 1.52"}, "loewdin_charges_e": {"Si143": 0.29, "mean of all atoms": 0.05}, "homo_lumo_gap_eV": {"r²SCAN+rVV10": 2.58, "HSE06-D3(BJ)": 3.01}}, {"state": "the path's start", "is": "no minimum, but the point from which DFT's free relaxation began, as the potential's search placed it", "energy_eV": -0.48, "lengths_Å": {"Si143–Si11": 4.46, "Si143–Si12": 3.72}}, {"state": "the path's end", "is": "a minimum", "energy_eV": -4.14, "lengths_Å": {"Si143–Si11": 2.5, "Si143–Si12": 2.24}, "stiff_vibrations_per_cm": [2017, 2205], "bonded_neighbours_Å": {"Si11": "H144 1.48, C27 1.88, C23 1.90, Si143 2.50, Si12 2.71", "Si12": "C24 1.86, C28 1.87, Si143 2.24, Si11 2.71", "Si143": "H145 1.52, Si12 2.24, Si11 2.50"}, "loewdin_charges_e": {"Si11": 0.69, "Si12": 0.7, "Si143": -0.09, "mean of all atoms": 0.04}, "gap_eV": {"r²SCAN+rVV10": 2.43, "HSE06-D3(BJ)": 2.98}, "dipole_e_Å": -0.06, "other_bonds_since_the_reactants": "Si11–H144 formed, and Si143–H144 parted"}]}, "structures": {"about": "Positions in Å of the reacting groups and the atoms that hold them, with the vacuum along +z. The slab is periodic in its plane, so two bonded atoms may be printed a cell apart. The minima and saddles are r²SCAN+rVV10's.", "the path's start": "Si11 6.71 6.15 13.54; Si12 9.01 6.13 14.05; C23 6.15 4.59 12.77; C24 9.21 4.60 12.79; C27 6.15 7.71 12.77; C28 9.21 7.70 12.81; Si143 8.32 6.19 17.70; H144 7.19 5.15 17.67; H145 9.22 5.17 18.41", "the path's end": "Si11 6.33 6.17 13.85; Si12 9.04 6.14 13.81; C23 6.19 4.62 12.77; C24 9.23 4.61 12.77; C27 6.18 7.70 12.76; C28 9.22 7.69 12.77; Si143 7.94 6.38 15.75; H144 5.20 6.12 14.81; H145 7.81 4.87 15.88"}, "notes_on_the_results": {"doubts": ["At the path's end one of a fragment's own H atoms bridges to its site. The equation's product has no such bridge, and the way on to it wasn't calculated.", "By the path's end, Si11–H144 formed, and Si143–H144 parted too. The equation doesn't show that, and the energies include it.", "The single point of the arriving gas has a force of 0.24 eV/Å, where the run that made its structure had 0.01."]}, "run_times": ["relaxations with the learned potential PET-MAD and D3(BJ) (142 atoms): 204 s on 8 vCPUs (AMD EPYC).", "search for the step's paths with the learned potential PET-MAD and D3(BJ) (145 atoms): 872 s on 16 vCPUs (AMD EPYC).", "r²SCAN+rVV10 relaxation in our DFT code, with the learned potential PET-MAD choosing the steps, 2 runs (142 to 145 atoms): 138 to 196 s each on 16 vCPUs (Intel Xeon).", "r²SCAN+rVV10 single point in our DFT code, with a search for lower electronic states, 4 runs (142 to 145 atoms): 182 to 403 s each on 16 vCPUs (AMD EPYC, Intel Xeon, Intel Xeon Platinum 8488C).", "r²SCAN+rVV10 relaxation of a molecule in our DFT code, with the learned potential PET-MAD choosing the steps (3 atoms): 16 s on 8 vCPUs (AMD EPYC).", "r²SCAN+rVV10 single point of a molecule in our DFT code, with a search for lower electronic states (3 atoms): 55 s on 8 vCPUs (AMD EPYC).", "r²SCAN+rVV10 search for saddles and their ends in our DFT code, with the learned potential PET-MAD choosing the steps (145 atoms): 519 s on 16 vCPUs (AMD EPYC).", "rev-vdW-DF2 single point of a molecule in our DFT code, with a search for lower electronic states (3 atoms): 14 s on 8 vCPUs (AMD EPYC).", "RPBE single point of a molecule in our DFT code, with a search for lower electronic states (3 atoms): 8 s on 8 vCPUs (AMD EPYC).", "HSE06-D3(BJ) single point of a molecule in our DFT code, with a search for lower electronic states (3 atoms): 20 s on 8 vCPUs (AMD EPYC).", "rev-vdW-DF2 single point in our DFT code, with a search for lower electronic states, 3 runs (142 to 145 atoms): 97 to 111 s each on 16 vCPUs (AMD EPYC, Intel Xeon).", "RPBE single point in our DFT code, with a search for lower electronic states, 3 runs (142 to 145 atoms): 61 to 100 s each on 16 vCPUs (AMD EPYC).", "HSE06-D3(BJ) single point in our DFT code, with a search for lower electronic states, 2 runs (142 to 145 atoms): 19 to 22 s each on one H100.", "HSE06-D3(BJ) single point in our DFT code, with a search for lower electronic states (145 atoms): 663 s on 16 vCPUs (AMD EPYC).", "r²SCAN+rVV10 force constants by finite differences in our DFT code, 2 runs (142 to 145 atoms): 670 to 1,515 s each on 16 vCPUs (AMD EPYC, Intel Xeon).", "r²SCAN+rVV10 force constants by finite differences in our DFT code (3 atoms): 43 s on 8 vCPUs (AMD EPYC).", "search for the lowest product with the learned potential PET-MAD and D3(BJ) (145 atoms): 223 s on 16 vCPUs (Intel Xeon).", "ωB97M-V single point in our DFT code, with a search for lower electronic states (145 atoms): 74 s on one H100."]}